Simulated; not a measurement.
{"formula": "Sc8NiZn2", "space_group": "C2/m", "property": "Bader charges", "method": {"name": "r²SCAN, with Bader's analysis of the density", "program": "our DFT code", "known_error": "In our tests on over 100 crystals, our DFT code's and VASP's mean charges of an element differed by 0.01 e in the median, and by about 0.3 e at most, in perchlorates, where our DFT code's match a calculation with all the electrons."}, "notes": ["Sites are numbered by element in the order of the structure's list, and are given only where an element's atoms differ by 0.05 e or more.", "A Bader charge is not an oxidation state: in a salt it's usually smaller, and in an alloy it also counts how the atoms share the space.", "Our own script averages the atoms' charges, and gives any maximum of the density on a bond between two like atoms of a non-metal or metalloid to those atoms.", "Electrons between the atoms, as in an electride, count as an atom's unless the density has a maximum there.", "The remaining notes are on the crystal's structure and ground state.", "r²SCAN can give a metal moments that are too large, or that the real one lacks, and can choose the wrong order."], "values": {"mean_charges_e": {"Sc": 1.12, "Ni": -3.47, "Zn": -2.75}, "charges_of_unlike_sites_e": {"Sc1": 0.99, "Sc2": 1.23, "Sc3": 1.14, "Sc4": 1.13}, "mean_basin_volumes_Å3": {"Sc": 15.2, "Ni": 37.0, "Zn": 34.9}}, "structure": {"cell": {"a": 16.083, "b": 4.797, "c": 6.264, "beta": 109.2}, "sites": [["Sc", "4i", 0.0908, 0, 0.4412], ["Sc", "4i", 0.1599, 0, 0.9676], ["Sc", "4i", 0.3018, 0, 0.6969], ["Sc", "4i", 0.4769, 0, 0.2142], ["Ni", "2a", 0, 0, 0], ["Zn", "4i", 0.3196, 0, 0.2887]], "relaxed_in": "r²SCAN", "starting_structure": "a calculated one from the Alexandria database"}, "ground_state": {"method": "r²SCAN", "program": "our DFT code", "energy_above_hull_meV_per_atom": 64, "magnetic_order": "antiferromagnetic"}, "run_times": {"this_property": ["Our DFT code, r²SCAN single point with Bader charges (22 atoms, 216 k-points, spin-polarised): 2.1 min on 16 vCPUs (Intel Xeon)."]}}